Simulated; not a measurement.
{"formula": "Ca2CuRuO6", "space_group": "P2_1/c", "property": "magnetic ordering temperature, exchange couplings and magnons", "method": {"name": "r²SCAN linear response, with a classical Monte Carlo", "program": "The DFT code and UppASD 6.0.2"}, "notes": ["The spins are turned slightly, with all the electrons free to relax, and the energy is mapped on E = −Σ J e·e over pairs of unit vectors, so a positive J favours parallel spins.", "In a ferrimagnet the Curie–Weiss temperature describes only the susceptibility far above the transition, and says little about the transition itself.", "The response leaves out the U with which the crystal was relaxed.", "The Curie–Weiss temperature is much rougher than an ordering temperature, and can have the wrong sign where couplings compete.", "A coupling's neighbours are the number of such pairs that an atom of its first site has, on average.", "The remaining notes are on the crystal's structure and ground state.", "r²SCAN+U can choose the wrong magnetic order, or give one to a crystal that really has none.", "Where Cu is beyond divalent, the gap and the moments can be false: r²SCAN with a U gave both to LaCuO₃, whose films are paramagnetic metals (Wang et al., arXiv:2504.07369, 2025)."], "caution": "Some of these results are doubtful; see the notes after them.", "structure": {"cell": {"a": 5.332, "b": 5.517, "c": 9.234, "beta": 125.05}, "sites": [["Ca", "4e", 0.2342, 0.0597, 0.7486], ["Cu", "2a", 0, 0, 0], ["Ru", "2d", 0.5, 0, 0.5], ["O", "4e", 0.1585, 0.1966, 0.4534], ["O", "4e", 0.258, 0.7101, 0.45], ["O", "4e", 0.3467, 0.0266, 0.2533]], "relaxed_in": "r²SCAN+U (U = 3 eV on Cu)", "starting_structure": "a calculated one from the Alexandria database"}, "values": {"curie_temperature_K": 272, "mean_field_temperature_K": 343, "curie_weiss_temperature_K": -207, "model_keeps_the_order": true, "magnon_bandwidth_meV": 157, "spin_wave_stiffness_meV_Å2": 1240, "exchange_stiffness_pJ_per_m": 4.5, "mean_spins_with_what_they_induce_μB": {"Cu": 1.5, "Ru": 2.5}, "chief_couplings": [{"pair": "Cu–Ru", "distance_Å": 3.78, "neighbours": 2, "spins": "opposed", "J_meV": -9.8}, {"pair": "Cu–Ru", "distance_Å": 3.84, "neighbours": 4, "spins": "opposed", "J_meV": -12.5}, {"pair": "Cu–Cu", "distance_Å": 5.39, "neighbours": 8, "spins": "parallel", "J_meV": 1.6}, {"pair": "Cu–Cu", "distance_Å": 7.56, "neighbours": 2, "spins": "parallel", "J_meV": 2.1}, {"pair": "Cu–Cu", "distance_Å": 7.67, "neighbours": 4, "spins": "parallel", "J_meV": 3.1}, {"pair": "Ru–Ru", "distance_Å": 5.39, "neighbours": 4, "spins": "parallel", "J_meV": -0.43}, {"pair": "Ru–Ru", "distance_Å": 5.39, "neighbours": 4, "spins": "parallel", "J_meV": 0.03}, {"pair": "Ru–Ru", "distance_Å": 7.67, "neighbours": 2, "spins": "parallel", "J_meV": 1.0}, {"pair": "Ru–Ru", "distance_Å": 7.67, "neighbours": 2, "spins": "parallel", "J_meV": 0.3}]}, "ground_state": {"method": "r²SCAN+U", "program": "dft", "energy_above_hull_meV_per_atom": 29, "magnetic_order": "ferrimagnetic"}, "notes_on_the_results": {"notes": ["In this calculation it is an insulator, with a gap of 0.21 eV. That is judged on a k-mesh, between whose points so narrow a gap may close.", "All of one atom's couplings add up to: Cu +101, Ru +73.6 meV. In such a sum each counts as positive where it favours this order. The model fades them out between 7 and 14 Å, and each sum is of the faded ones, though the chief couplings are given whole. In the model, parallel spins lie 71 meV per spin above this order, with the structure held.", "In the model this order is stable against every small turn, so no spiral, canting or other order lies lower.", "The magnons are from linear spin-wave theory without anisotropy. Their stiffness is the geometric mean of three principal values that run from 1100 to 1400 meV Å².", "The response is on a k-mesh of 126 points, with a smearing of 0.05 eV. The DFT code warned that this smearing is too wide for a gap on that mesh, so the couplings may be far from those at 0 K.", "Moments on 4d and 5d elements, here Ru, often shrink when they're turned far, which this model leaves out.", "With the same couplings, quantum spins that all had one S would have mean-field and Curie–Weiss temperatures (S + 1)/S times as large as these classical ones. But the model's moments differ in size, and if the real spins do too, no such factor holds.", "On Cu, r²SCAN's magnons are probably too high, as Sr₂CuO₂Cl₂'s are by nearly half.", "The remaining notes are on the crystal's structure and ground state.", "The crystal has moments on Ru, which has no U, and in our tests on such compounds so narrow a gap in r²SCAN+U was typically a seventh of HSE06's.", "The ground state leaves out spin–orbit coupling, which is strong on Ru, and can change or remove the moments, and with them the order and any gap."]}, "run_times": {"this_property": ["r²SCAN single point (20 atoms, 72 k-points, spin-polarised, light settings): 13 s on 16 vCPUs (AMD EPYC).", "r²SCAN single point with exchange couplings (20 atoms, 126 k-points, spin-polarised): 2.9 min on 16 vCPUs (Intel Xeon).", "UppASD, classical Heisenberg Monte Carlo temperature scan with the model's ground state and spin waves (4 spins and 396 couplings per cell, supercells of some thousands of spins): 2.8 min on 2 vCPUs (AMD EPYC).", "Together these used 56 vCPU-minutes."]}}